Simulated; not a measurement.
{"formula": "ScPtZn", "space_group": "Cmcm", "property": "dilute substitutional solute", "of": {"solute": "Si"}, "method": {"name": "r²SCAN supercell, relaxed in a fixed cell and corrected for its strain", "program": "dft", "known_error": "In pure non-magnetic metals, plain r²SCAN missed 22 measured heats of solution by 0.13 eV on average and up to 0.5, 32 changes of volume by 0.6 Å³ and up to 3.8, with transition metals' the worst, and 18 bindings with a vacancy by 0.07 eV and up to 0.2, and all three heats at saturation were 0.3 to 0.7 eV too high; no compound was checked."}, "notes": ["One atom of Si took the place of one of Zn or Pt or Sc in a supercell of 48 atoms that repeats every 10.0 Å, and the atoms were relaxed in the fixed cell. Each of three unlike sites was calculated.", "The values leave out spin–orbit coupling."], "caution": "The crystal's structure or ground state is in some doubt; see the notes after the results.", "values": {"replaces": "Zn", "heat_of_solution_from_its_element_eV": -0.49, "chemical_potential_of_the_replaced_atom_for_that_heat_from_its_element_eV": -0.41, "heat_of_solution_at_saturation_eV": 0.68, "change_of_volume_Å3_per_solute_atom": -1.8}, "structure": {"cell": {"a": 4.232, "b": 9.251, "c": 5.241}, "sites": [["Sc", "4c", 0, 0.29, 0.25], ["Pt", "4c", 0, 0.599, 0.25], ["Zn", "4a", 0, 0, 0]], "relaxed_in": "r²SCAN", "starting_structure": "a calculated one from the Materials Project"}, "ground_state": {"method": "r²SCAN", "program": "dft", "energy_above_hull_meV_per_atom": 0, "magnetic_order": "none"}, "notes_on_the_results": {"notes": ["Its heat of solution on Zn is −0.49 eV, counted from Si (space group Fd-3m), so dissolving it gives off heat. That is for the growth of the host that favours the solute most, with a chemical potential, counted from the element at 0 K, of −0.41 eV for Zn, in equilibrium with solid ScPt from OQMD. The heat would be −0.18 eV on Pt and 0.30 eV on Sc, in the growth that favours each. So those differences needn't be site preferences. The Si prefers the site of Zn to that of Sc by 1.00 eV where the host is grown poorest in Zn, the site of Zn to that of Pt by 0.26 eV where it is poorest in Pt, and the site of Zn to that of Sc by 0.59 eV where it is poorest in Sc. At saturation the heat on Zn is 0.68 eV, with chemical potentials, counted from the elements at 0 K, of −1.18 eV for Si and −0.41 eV for Zn, in equilibrium with solid ScPtSi from the Materials Project. The higher the heat at saturation, the less dissolves.", "With the Si on Zn, relaxing moves the nearest atoms: 2 Zn by 0.01 Å inwards; 4 Pt by 0.03 Å inwards; 2 Sc by under 0.01 Å. The Si stays on the site, and as nearest neighbours has 2 Zn at 2.61 Å, 4 Pt at 2.62 Å and 2 Sc at 2.99 Å. By the cell's stress and the host's bulk modulus, each atom of Si would shrink the crystal by 1.8 Å³, or 10% of a mean atom's volume. This state has no moments, and no run started with one on the solute.", "On Pt the Si would change the volume by +0.6 Å³, and has 4 Zn at 2.63 Å and 5 Sc at 2.85 to 2.90 Å. On Sc it would change the volume by −7.6 Å³, and has 5 Pt at 2.59 to 2.84 Å and 6 Zn at 2.94 to 3.29 Å.", "No site between the atoms was calculated. Each cell was relaxed again after the Si had been pushed 0.3 Å off its place, so that no symmetry could hold it. That gained no more than 0.02 eV. A lower form may still have been missed. Zero-point motion and the entropy of vibrations are left out.", "The remaining notes are on the crystal's structure and ground state.", "Learned potentials relaxed some other structures of this formula and put them higher, and DFT didn't calculate them, so one may still be lower."]}, "run_times": {"this_property": ["Choice of a supercell: 3 s on 16 vCPUs (AMD EPYC).", "r²SCAN single point, 9 runs: from 33 s (6 atoms, 1,728 k-points) to 1.8 min (48 atoms, 6×6×6 k-mesh) on 16 vCPUs (AMD EPYC), summing to 9.2 min.", "r²SCAN relaxation in a fixed cell, 9 runs (48 atoms, 3×3×3 k-mesh): from 20 s (4 steps) to 73 s (5 steps) on 16 vCPUs (AMD EPYC), summing to 6.8 min.", "Together these used 4.3 vCPU-hours.", "Its runs, timed or not, include those on the perfect crystal, but not any shared ones behind its elements' energies and its competing phases."]}}